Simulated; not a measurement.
{"formula": "YMgNiZn", "space_group": "F-43m", "property": "magnetic moments under pressure", "method": {"name": "r²SCAN, from cells of slightly less and more volume with the shape and atoms relaxed, at 0 K", "program": "dft", "known_error": "In our tests of r²SCAN on three strongly magnetic metals, the net moment's fall with pressure was within 12% of the measured one in two of them, but three times too small in YFe₂, and in 29 crystals whose d ln m/d ln V was 1 or more, another meta-GGA found no magnetic order in half, and typically differed by a factor of two in the rest."}, "caution": "The crystal's structure or ground state is in some doubt; see the notes after the results.", "structure": {"cell": {"a": 6.619}, "sites": [["Y", "4a", 0, 0, 0], ["Mg", "4b", 0.5, 0.5, 0.5], ["Ni", "4c", 0.25, 0.25, 0.25], ["Zn", "4d", 0.75, 0.75, 0.75]], "relaxed_in": "r²SCAN", "starting_structure": "a calculated one from the Alexandria database"}, "values": {"log_moment_slope_with_log_volume": 5.48, "hydrostatic_bulk_modulus_GPa": 75.4}, "ground_state": {"method": "r²SCAN", "program": "dft", "energy_above_hull_meV_per_atom": 99, "magnetic_order": "antiferromagnetic"}, "notes_on_the_results": {"notes": ["With 2% less and more volume (steps of 0.02 in ln V), and the shape and atoms relaxed, in the same magnetic order, the pressure changes by +1.57 and −1.45 GPa, which is a bulk modulus of 75.4 GPa.", "The integral of the spin density's size, which is 0.18 μB per atom, changes by −11.74% when squeezed and by +10.19% when stretched, so d ln m/d ln V is 5.48.", "The remaining notes are on the crystal's structure and ground state.", "Only some starts reach its moments, and DFT often gives such a metal moments that the real one lacks, so this one's may not be real."]}, "run_times": {"this_property": ["r²SCAN relaxation in a fixed cell, 7 runs (8 atoms, 784 k-points, spin-polarised): from 16 s (3 steps) to 65 s (2 steps) on 16 vCPUs, summing to 4.7 min."]}}